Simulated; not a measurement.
{"formula": "LiRhGeO4", "space_group": "Imma", "property": "band gap", "method": {"name": "HSE06, without phonons or spin–orbit coupling, but for the values that name the coupling", "program": "dft", "known_error": "In our tests on 13 compounds of Ru, Rh or Os without moments, to which it gave under 2.3 eV, HSE06's gap was always wider than the measured one, by 0.35 eV on average."}, "notes": ["If this gap lies between the filled and the empty d levels of Rh, excitations within that shell can absorb light far below it.", "Coordinates of k are in the reciprocal axes of the conventional cell."], "structure": {"cell": {"a": 5.756, "b": 6.047, "c": 8.353}, "sites": [["Li", "4e", 0, 0.25, 0.6229], ["Rh", "4a", 0, 0, 0], ["Ge", "4c", 0.25, 0.25, 0.25], ["O", "8h", 0, 0.0354, 0.2441], ["O", "8i", 0.2343, 0.25, 0.0254]], "relaxed_in": "r²SCAN", "starting_structure": "a calculated one from the Materials Project"}, "values": {"band_gap_eV": 3.68, "gap_type": "indirect", "valence_top_at": "zone-boundary point k = (0.5, 0.5, 0.5)", "conduction_bottom_at": "zone-boundary point k = (0, 0, 1)", "least_direct_gap_eV": 3.81, "least_direct_gap_at": "zone-boundary point k = (0, 0, 1)", "band_gap_with_spin_orbit_eV": 3.67}, "ground_state": {"method": "r²SCAN", "program": "dft", "energy_above_hull_meV_per_atom": 0, "band_gap_eV": 2.11, "magnetic_order": "none"}, "notes_on_the_results": {"notes": ["The gap with spin–orbit coupling is HSE06's, less the 0.01 eV that the coupling takes from the gap in r²SCAN on this structure."]}, "run_times": {"this_property": ["HSE06 single point with band energies (14 atoms, 4×4×4 k-mesh, bands at 3 k-points): 19 s on 16 vCPUs (AMD EPYC).", "r²SCAN+SOC single point with band energies (14 atoms, 4×4×4 k-mesh, with a search for the band edges over many further k-points): 7 s on 16 vCPUs (AMD EPYC).", "Together these used 6.9 vCPU-minutes.", "Of these, the runs added for a study of the band edges with spin–orbit coupling (methods run: r²SCAN+SOC) used 1.9 vCPU-minutes.", "A calculation may also rest on runs that weren't added for it."]}}